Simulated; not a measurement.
{"molecule": "Si(OH)3(OEt)", "what": "The cross section and rate for the ionisation of ethoxytrihydroxysilane by electrons, with its polarisability, in the gas", "formula": "C2H8O4Si", "ligands": {"OH": "hydroxo", "OEt": "ethoxo"}, "about": "Each species is calculated as one molecule in vacuum, in its lowest form found. Molecules are chosen to fill series, and some have never been made.", "series": ["The ions of Si(OEt)X3, in the gas", "The ions of Si(OH)3X, in the gas", "The ions of Si(OH)ₙ(OEt), in the gas", "The ions of Si(OH)₄₋ₙ(OEt)ₙ, in the gas"], "method": {"structure": "The lowest form found of the neutral, a singlet, from starts that the learned potential OrbMol-v2 proposed. It was relaxed in ωB97X-D3(BJ), in PySCF.", "cross_section": "The binary-encounter-Bethe (BEB) model of Kim and Rudd (Phys. Rev. A 50, 3954), a formula with no fitted constant, on the binding and kinetic energies of Hartree–Fock orbitals from PySCF 2.15.1. Those are in def2-TZVP. The level with the largest share (97%) of the orbital that ωB97X-D3(BJ)'s ion lacks is moved to ωB97M-V's vertical ionisation energy, as is any that lies above that, and the others keep Hartree–Fock's energies, which are often too deep. The rates depend strongly on those levels, so they're rougher than the peak. It's the total over all the ions that a collision gives, but leaves out excitation followed by autoionisation. Orbitals of like energies are listed together. Atoms beyond Ne have that basis uncontracted, and SBKJC core potentials, after Huo and Kim (Chem. Phys. Lett. 319, 576). Ionisation from those cores is left out.", "on_G₀W₀'s_levels": "The same sum, on ωB97X-D3(BJ)'s orbitals in that basis, with their binding energies from PySCF's G₀W₀ (density-fitted, by analytic continuation), and with no level moved. Each estimates a band of the photoelectron spectrum, without spin–orbit coupling, though beyond about 20 eV a real band often breaks up into satellites. Levels that DFT puts deeper than 40 eV only keep DFT's energies, and are marked so. A level's make-up is Löwdin's, in the free atoms' orbitals.", "dipole_and_polarisability": "ωB97M-V without its VV10 term, in PySCF, with all electrons in x2c-TZVPPall and diffuse functions. The polarisability is the electronic part alone, from the dipole in small static fields."}, "checks_against_measurements": ["On 13 measured peak cross sections of main-group molecules (etchants, CO2 and halides of Si, Ga, Ge and Sn), BEB on Hartree–Fock's levels is off by a mean of 1.54 Å² (20.6%), and it misses the limits that were set beforehand (20% in values, 50% in their differences, and 85% of those with the right sign). Its mean signed error is -9.8%, and its largest is 3.71 Å². Its differences between related molecules are 38% off, and 10 of the 11 that are clearly not zero have the right sign. On those 13, BEB on G₀W₀'s levels is off by 22.7%, and misses the limits too. On 7 more (alcohols, oxides of nitrogen and C2H2), which are too few to judge, the two are off by 12.5% and 20.6%, or 16.1% and 19.5% with a rough value for SiMe4.", "The rates, and the cross sections away from the peak, aren't checked.", "On 240 measured photoelectron bands up to 20 eV, of 50 small closed-shell molecules with no metal (matched in order), G₀W₀ is off by a mean of 0.24 eV (1.6%) and at most 1.0 eV, which passes the limit of 3% that was set beforehand. On 58 measured first bands of closed shells, many with heavy atoms, G₀W₀ is off by a mean of 0.15 eV (1.3%) and at most 0.5 eV, which passes the limit of 3% that was set beforehand. Radicals' aren't checked.", "On 16 measured polarisabilities (of hydrides, halides, three metallocenes and OsO4), ωB97M-V is off by a mean of 0.31 Å³ (3.6%), which passes the limit of 6% that was set beforehand, as do its trends. It had no case like this one, so this counts as unchecked."], "vertical_ionisation_energy_eV": {"ωB97M-V": 10.65, "PBE0-D3(BJ)": 10.37, "r²SCAN-D4": 10.04, "B2GP-PLYP-D3(BJ)": 10.78, "CCSD(T)": 10.86}, "Hartree–Fock_orbitals_[binding_eV,kinetic_eV,electrons]": [[12.3, 53.6, 2, "moved to the ionisation energy"], [12.6, 43.2, 2], [13.6, 61.8, 2], [14.1, 47.1, 2], [14.3, 52.1, 2], [14.6, 53.1, 2], [14.7, 40.1, 2], [15.2, 56.3, 4], [15.7, 53.9, 2], [16.5, 42.9, 2], [17.5, 36.3, 2], [18.0, 44.0, 2], [19.3, 48.6, 4], [20.9, 43.9, 2], [23.1, 38.8, 2], [27.5, 39.2, 2], [36.3, 72.4, 6], [37.5, 64.8, 2], [306.1, 436.0, 4], [559.3, 794.4, 8]], "BEB_cross_section_Å²": {"12 eV": 0.111, "15 eV": 0.676, "20 eV": 3.15, "30 eV": 7.71, "50 eV": 12.2, "70 eV": 13.6, "100 eV": 13.9, "200 eV": 11.7, "500 eV": 7.21, "1000 eV": 4.45}, "its_peak": {"eV": 90, "Å²": 13.9}, "BEB_rate_coefficient_for_Maxwellian_electrons_m³_per_s": {"kT = 2 eV": {"value": 1.2e-16, "with_the_methods'_highest_and_lowest_ionisation_energies": [1.1e-16, 1.4e-16]}, "kT = 3 eV": {"value": 1.3e-15, "with_the_methods'_highest_and_lowest_ionisation_energies": [1.3e-15, 1.4e-15]}, "kT = 5 eV": {"value": 1.1e-14, "with_the_methods'_highest_and_lowest_ionisation_energies": [1.1e-14, 1.2e-14]}, "kT = 10 eV": {"value": 7.4e-14, "with_the_methods'_highest_and_lowest_ionisation_energies": [7.3e-14, 7.6e-14]}}, "on_G₀W₀'s_levels": {"G₀W₀_levels_[binding_eV,kinetic_eV,electrons,make-up]": [[11.0, 58.9, 2, "72% O 2p"], [11.6, 50.8, 2, "55% O 2p, 24% H 1s"], [12.1, 62.3, 2, "92% O 2p"], [12.9, 57.3, 4, "86% O 2p"], [13.4, 50.6, 2, "62% O 2p"], [13.7, 42.9, 2, "42% O 2p, 31% C 2p"], [13.7, 59.0, 2, "79% O 2p"], [14.0, 40.7, 2, "37% O 2p, 35% C 2p"], [14.2, 53.7, 2, "79% O 2p"], [15.1, 40.4, 2, "46% C 2p, 35% O 2p"], [16.2, 33.8, 2, "49% C 2p, 24% O 2p"], [16.7, 44.5, 2, "47% O 2p, 29% C 2p"], [18.0, 49.5, 4, "70% O 2p"], [19.4, 44.3, 2, "60% O 2p"], [20.9, 40.1, 2, "29% C 2s, 26% H 1s"], [24.2, 40.6, 2, "52% C 2s, 25% H 1s"], [31.3, 72.9, 6, "72% O 2s"], [32.3, 64.1, 2, "65% O 2s"], [280.1, 435.5, 4, "99% C 1s", "DFT's"], [522.8, 793.8, 8, "100% O 1s", "DFT's"]], "BEB_cross_section_Å²": {"12 eV": 0.096, "15 eV": 1.2, "20 eV": 4.31, "30 eV": 9.4, "50 eV": 14.2, "70 eV": 15.6, "100 eV": 15.8, "200 eV": 13.1, "500 eV": 8.01, "1000 eV": 4.93}, "its_peak": {"eV": 86, "Å²": 15.9}, "BEB_rate_coefficient_for_Maxwellian_electrons_m³_per_s": {"kT = 2 eV": 1.7e-16, "kT = 3 eV": 1.8e-15, "kT = 5 eV": 1.5e-14, "kT = 10 eV": 9.2e-14}, "agreement": "Its first level, at 11.02 eV, is 3% above ωB97M-V's vertical ionisation energy. Its peak is 14% above that on Hartree–Fock's levels, and its rate at kT = 3 eV is 41% above theirs."}, "in_ωB97M-V": {"dipole_moment_D": 0.38, "mean_polarisability_Å³": 9.5}, "atoms_in_ωB97X-D3(BJ)_Å": "Si 0.000 0.000 0.000; O -0.286 -0.952 -1.301; H 0.440 -1.517 -1.581; O -0.195 -0.722 1.455; H -1.098 -0.806 1.776; O -1.107 1.206 -0.062; H -1.340 1.526 -0.939; C 1.915 2.458 1.263; C 2.303 1.013 0.994; O 1.559 0.453 -0.088; H 2.054 3.071 0.360; H 0.860 2.533 1.570; H 2.540 2.876 2.068; H 3.365 0.945 0.710; H 2.157 0.397 1.898", "run_times": ["ωB97X-D3(BJ) relaxations of a neutral species, with its vibrations, and its single points in four functionals and with spin–orbit coupling, and its ions at that structure, its Hartree–Fock orbitals and its dipole in small fields, in PySCF (15 atoms): 490 s on 8 vCPUs (AMD EPYC).", "ωB97X-D3(BJ) single points of a neutral and its cation, with the neutral's Hartree–Fock orbitals and G0W0 levels, in PySCF (15 atoms): 91 s on 4 vCPUs (Intel Xeon)."]}